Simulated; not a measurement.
{"formula": "Hg2Cd2ZnTe5", "space_group": "I-4m2", "property": "refractive index and optical absorption", "method": {"name": "r²SCAN with spin–orbit coupling, by independent particles, with the shift that would give HSE06's gap without the coupling, and without excitons, local fields or phonons", "program": "dft", "known_error": "In our tests it missed 15 measured gaps of compounds of Tl, Pb or Bi by 0.4 eV on average, mostly too low, and eight refractive indices were 4% too high."}, "notes": ["Each transition is smeared by 0.1 eV, which limits how well an onset is placed.", "The remaining notes are on the crystal's structure and ground state.", "The ground state's two gaps alone don't show whether spin–orbit coupling has inverted the bands.", "With spin–orbit coupling a gap in r²SCAN+rVV10 is usually too narrow, unless the bands are inverted, so it needn't be nearer the real one than the gap without."], "caution": "Some of these results are doubtful; see the notes after them.", "structure": {"cell": {"a": 4.536, "c": 32.356}, "sites": [["Hg", "4e", 0, 0, 0.1985], ["Cd", "4e", 0, 0, 0.4046], ["Zn", "2a", 0, 0, 0], ["Te", "2c", 0, 0.5, 0.25], ["Te", "4f", 0, 0.5, 0.0438], ["Te", "4f", 0, 0.5, 0.6467]], "relaxed_in": "r²SCAN+rVV10", "starting_structure": "a calculated one, made by putting other elements into a structure from the Materials Project or the Crystallography Open Database and relaxing it with the learned potential PET-OMat"}, "values": {"refractive_index_at_long_wavelengths": 3.09, "electronic_permittivity": 9.58, "refractive_index_at_589_nm": 3.3, "refractive_index_at_589_nm_by_polarisation": {"across c": 3.25, "along c": 3.41}, "birefringence_at_long_wavelengths": 0.04, "birefringence_at_589_nm": 0.156, "abbe_number": null, "onset_of_direct_absorption_at_1_per_μm_eV": 0.63, "onset_above_band_gap_eV": 0.0, "onset_of_direct_absorption_at_10_per_μm_eV": 1.74, "direct_absorption_at_589_nm_per_μm": 14, "efficiency_of_an_ideal_solar_cell_0.5_μm_thick_by_direct_absorption_percent": 18.9}, "ground_state": {"method": "r²SCAN+rVV10", "program": "dft", "energy_above_hull_meV_per_atom": 11, "magnetic_order": "none"}, "notes_on_the_results": {"notes": ["Every transition is moved up by 0.38 eV, which without the coupling would make the least direct gap 0.88 eV, as in HSE06. The coupling narrows r²SCAN's least direct gap by 0.24 eV, to 0.25 eV, which the shift makes 0.63 eV. It narrows r²SCAN's band gap by 0.24 eV, and the same change turns the 0.88 eV in HSE06 into 0.63 eV.", "The polarisations' onsets lie close together: their spread, from where one reaches 1 per μm to where all do, is 0.01 eV.", "Up to 8 eV, the mean ε₂, smoothed, has a peak of 12 at 5.2 eV.", "Light of 589 nm lies above the direct gap, so the index there is the real part of a complex one, which we haven't tested and which can change fast with the wavelength. The mean index rises by 0.1013 from 656 to 486 nm, for an Abbe number of 22.7, which doesn't count, since the crystal absorbs at or near those wavelengths.", "Sunlight (AM1.5G) offers 61.2 mA/cm² above the band gap of 0.63 eV, of which a film 500 nm thick on a mirror, with no reflection at its front, absorbs 57.1. With only the radiative loss of a perfect absorber with that gap, a film's efficiency would be 18.9%. That is as uncertain as the absorption near the edge.", "Without the coupling, by the same functional and shift, absorption would reach 1 per μm at 1.02 eV, which is 0.14 eV above its band gap of 0.88 eV; the spread between polarisations would be 0.15 eV; at 589 nm the absorption would be 13 per μm and the index 3.29; a film's efficiency would be 26.4%.", "The shift exceeds the unshifted direct gap with the coupling, so the strength of the absorption near the edge is uncertain.", "The onsets share the error of HSE06's gap. In our tests on 27 semiconductors to which it gave under 1 eV, HSE06 missed the measured gap by 0.2 eV on average.", "The remaining notes are on the crystal's structure and ground state.", "In r²SCAN+rVV10, a gap as narrow as this crystal's is often half the real one, or less."]}, "run_times": {"this_property": ["r²SCAN single point, 2 runs (10 atoms): 9 s (25 k-points) and 17 s (128 k-points) on 4 vCPUs (AMD EPYC).", "r²SCAN single point with band energies, 2 runs (10 atoms, 81 k-points): 14 s (bands at 3 k-points) and 31 s (bands at 53 k-points) on 4 vCPUs (AMD EPYC).", "HSE06 single point with band energies (10 atoms, 49 k-points, bands at 1 k-point): 37 s on 16 vCPUs (AMD EPYC).", "r²SCAN+SOC single point with band energies (10 atoms, 49 k-points, with a search for the band edges over many further k-points): 18 s on 16 vCPUs (AMD EPYC).", "r²SCAN+SOC ground state and band symmetries (10 atoms, 6×6×6 k-mesh): 1.8 min on 16 vCPUs (AMD EPYC).", "r²SCAN+SOC single point with independent-particle optics (10 atoms, 144 k-points, 3,888-point k-mesh for the optics, 116 empty bands): 26 min on 32 vCPUs (AMD EPYC).", "r²SCAN single point with independent-particle optics (10 atoms, 144 k-points, 3,888-point k-mesh for the optics, 58 empty bands): 4.3 min on 16 vCPUs (AMD EPYC).", "r²SCAN single point with independent-particle optics (10 atoms, 128 k-points, 58 empty bands): 7.1 min on 4 vCPUs (AMD EPYC).", "Together these used 17 vCPU-hours."]}}